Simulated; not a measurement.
{"material": "amorphous La₄₉Si₃₉Al₁₂ oxynitride with 31% N", "family": "silicate, aluminate and oxynitride glasses", "design": {"Al": 12, "Mg": 0, "Sr": 0, "La": 49, "Y": 0, "Sc": 0, "Ta": 0, "Ti": 0, "nitrogen": 31}, "nominal_atomic_percent": {"La": 19.86, "Si": 15.8, "Al": 4.86, "O": 41.04, "N": 18.44}, "method": "A learned potential (a NEP fitted to r²SCAN) cooled 16 melts of about 401 atoms from 3683 K at 7 K/ps in LAMMPS. Anions were kept from pairing in the melts, and any percentage of N in the name is of the anions. The densities and neighbours are the potential's, at 300 K, over the 16 that stayed amorphous. The mean coordination counts the anions around a cation, which lie within 2.4 Å of Al, 3.2 Å of La and 2.1 Å of Si, or 0.1 Å more for nitrogen. The neighbours are counted in the same way. The rest are means over small cells, which the potential quenched faster. r²SCAN in the DFT code relaxed the atoms without spin, in a cell whose volume the potential had set, and HSE06 was run on the result. A gap lies between a cell's highest filled and lowest empty levels at Γ, so tail and defect states count. The formation energy is from the elements' crystals and O₂ and N₂ molecules, with no correction. The quench is many orders of magnitude faster than any real melt's, and the glass has no hydrogen or pores, so a deposited film may be denser or lighter. This composition may crystallise, unmix or lose nitrogen when it is really melted.", "check_against_measurements": {"summary": "This method's density was compared with 56 measurements on bulk silicate, aluminate and oxynitride glasses, of which 23 were new after the potential's last refit. It was 4% low on average and 11% low at worst, in the only glass with Ta, and a change between two glasses was off by 3.7% (root mean square). Only one glass had Ti, and every one with nitrogen also had Mg, Sr, Sc, Y or La. The number density is the same quantity over the known mean mass, so it has the same errors. No deposited film was compared, and nor was any gap, formation energy or coordination number.", "properties": {"density": {"bar": "met", "least_change_taken_as_resolved": "8%"}, "number density": {"bar": "met", "least_change_taken_as_resolved": "8%"}}}, "density_g_per_cm3": {"mean": 4.832, "standard_error": 0.011}, "atoms_per_nm3": {"mean": 68.513, "standard_error": 0.152}, "mean_coordination": {"mean": 5.522, "standard_error": 0.016}, "formation_energy_ev_per_atom": {"mean": -2.736, "standard_error": 0.014}, "r2scan_gap_ev": {"mean": 3.131, "standard_error": 0.062}, "hse06_gap_ev": {"mean": 4.04, "standard_error": 0.072}, "each_glass_density_g_per_cm3": [4.786, 4.855, 4.832, 4.899, 4.855, 4.8, 4.904, 4.885, 4.845, 4.805, 4.856, 4.784, 4.745, 4.852, 4.814, 4.797], "neighbours": {"Al": {"O": {"number": 2.674, "distance_angstrom": 1.795}, "N": {"number": 1.396, "distance_angstrom": 1.869}}, "La": {"O": {"number": 5.191, "distance_angstrom": 2.572}, "N": {"number": 1.9, "distance_angstrom": 2.696}}, "Si": {"O": {"number": 2.038, "distance_angstrom": 1.661}, "N": {"number": 1.963, "distance_angstrom": 1.719}}}, "small_cells": {"asked": 6, "relaxed": 6, "with_hse06": 6, "whose_relaxation_ended_early": 0, "with_crystalline_order": 0}, "run_times": ["a learned potential's quench at 7 K/ps in LAMMPS, 4 melts to a run, 4 runs (400 to 402 atoms): 2,794 to 3,921 s each on 4 vCPUs (AMD EPYC, Intel Xeon).", "a learned potential's quench of 6 small cells in LAMMPS (79 atoms): 232 s on 4 vCPUs (AMD EPYC).", "r²SCAN relaxation, 6 runs (79 atoms): 39 to 70 s each on 16 vCPUs (AMD EPYC, Intel Xeon).", "r²SCAN single point, 6 runs (79 atoms): 7 to 19 s each on 16 vCPUs (AMD EPYC, Intel Xeon).", "HSE06 single point, 6 runs (79 atoms): 16 to 37 s each on 16 vCPUs (AMD EPYC, Intel Xeon)."]}